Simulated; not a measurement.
{"formula": "La2InSi2", "space_group": "P4/mbm", "property": "electric field gradients and quadrupole couplings", "method": {"name": "r²SCAN", "program": "dft", "known_error": "In our tests on 74 crystals, 83 quadrupole couplings of various elements lay typically 10% from the measured ones, and within 25% four times in five, though small ones can be far off."}, "notes": ["The gradients are for atoms at rest. Vzz is the tensor's principal value of largest size. A coupling is the size of eQVzz/h, for the isotope's tabulated quadrupole moment Q (Stone, IAEA, INDC(NDS)-0833, 2021).", "Spin–orbit coupling is left out, which can move the gradients at and beside In. In our tests it moved some heavy elements' by next to nothing, and Bi's in Bi₂Se₃ by over half."], "caution": "Some of these results are doubtful; see the notes after them.", "values": {"sites": {"La": {"Vzz_1e21_V_per_m2": 9.8, "asymmetry": 0.35, "isotope": "139La", "quadrupole_coupling_size_MHz": 48.8, "highest_NQR_line_MHz": 10.3}, "In": {"Vzz_1e21_V_per_m2": -9.74, "asymmetry": 0.0, "Vzz_axis": "along c", "isotope": "115In", "quadrupole_coupling_size_MHz": 182, "highest_NQR_line_MHz": 30.3}, "Si": {"Vzz_1e21_V_per_m2": -3.68, "asymmetry": 0.32}}}, "structure": {"cell": {"a": 7.572, "c": 4.466}, "sites": [["La", "4g", 0.1814, 0.6814, 0], ["In", "2b", 0, 0, 0.5], ["Si", "4h", 0.3899, 0.8899, 0.5]], "relaxed_in": "r²SCAN", "starting_structure": "a calculated one from the Alexandria database"}, "ground_state": {"method": "r²SCAN", "program": "dft", "energy_above_hull_meV_per_atom": 16, "magnetic_order": "none"}, "notes_on_the_results": {"notes": ["By Löwdin's projections, In's p orbital along the axis of Vzz holds 0.81 electrons, and the two across it 0.60 each on average. These counts move charge from anions to cations, so they compare only between sites with like neighbours, and to about 0.03 electron. In our tests such counts followed large changes of a gradient, but not always those of about 10%.", "At La and Si, a coarser mesh of k-points may change the gradient by up to a quarter, or by 0.04 × 10²¹ V/m² where it is small.", "The remaining notes are on the crystal's structure and ground state.", "The crystal lies 16 meV per atom above another structure of this formula, one from the Materials Project in space group Pbam."]}, "run_times": {"this_property": ["r²SCAN single point with electric field gradients, 2 runs (10 atoms): 9 s (720 k-points) and 15 s (1,536 k-points) on 16 vCPUs (AMD EPYC).", "r²SCAN single point (10 atoms, 350 k-points): 20 s on 4 vCPUs (AMD EPYC).", "Together these used 7.7 vCPU-minutes."]}}